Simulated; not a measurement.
{"formula": "K2Fe2SeS3", "space_group": "P1", "property": "relaxed structure and formation energy", "method": {"name": "r²SCAN+rVV10", "program": "dft"}, "notes": ["A learned potential took the relaxation's first steps, and DFT finished it. No distortion of lower symmetry was looked for, except any that an order of spins or orbitals brings, so the crystal may be unstable against one.", "The hull is built from a list of measured and predicted phases of these elements, in the same method. Most of those were relaxed by a learned potential and then loosely by DFT, which in a few left the potential's cell as it was.", "In our tests the cohesive energies of 22 transition metals missed by 0.4 eV per atom on average, and a compound carries its elements' errors in proportion.", "A label such as K1 counts that element's sites, in the structure's order.", "Our list of phases has no other structure of this formula, so none was compared.", "The relaxed crystal is itself among the listed phases, one from the Materials Project.", "Without a U, the gap in r²SCAN+rVV10 of a compound with moments on an open d shell can be several times too narrow.", "r²SCAN+rVV10 can choose the wrong magnetic order, or give one to a crystal that really has none."], "values": {"formation_energy_eV_per_atom": -1.0, "energy_above_hull_meV_per_atom": 1, "cohesive_energy_eV_per_atom": 3.95, "band_gap_eV": 1.17, "gap_is_direct": false, "least_direct_gap_eV": 1.36, "density_g_per_cm3": 3.04, "volume_Å3_per_atom": 24.9, "magnetic_order": "ferrimagnetic", "kind_of_order_is_decided_in_this_method": true, "net_moment_μB_per_formula_unit": 0.0, "dimensions_of_bonding": 3, "is_polar": true, "nearest_neighbours_Å": {"Fe–S": 2.22, "Fe–Se": 2.35, "K–S": 3.24}, "neighbours": {"K1 and K2": "6 S at 3.24 to 3.54 Å and 2 Se at 3.33 to 3.47 Å", "Fe1 and Fe2": "3 S at 2.22 to 2.23 Å, 1 Se at 2.35 to 2.37 Å and 2 Fe at 2.70 to 2.76 Å [FeS₃Se tetrahedron, angles 105 to 116°]", "Se": "2 Fe at 2.35 and 2.37 Å (72° apart) and 4 K at 3.33 to 3.47 Å", "S1, S2 and S3": "2 Fe at 2.22 to 2.23 Å (75 to 77° apart) and 4 K at 3.24 to 3.54 Å"}, "shortest_distances_of_other_pairs_Å": {"K–Fe": 3.78}, "lowest_mixture_of_other_formulas": [{"formula": "KFeS2", "space_group": "C2/c", "share_of_atoms": 0.75, "formation_energy_eV_per_atom": -1.032, "structure_is_from": "the Materials Project"}, {"formula": "KFeSe2", "space_group": "C2/c", "share_of_atoms": 0.25, "formation_energy_eV_per_atom": -0.909, "structure_is_from": "the Materials Project"}], "energy_above_that_mixture_meV_per_atom": 1}, "structure": {"cell": {"a": 5.455, "b": 6.65, "c": 6.669, "alpha": 115.98, "beta": 101.68, "gamma": 102.89}, "sites": [["K", "1a", 0, 0, 0], ["K", "1a", 0.5073, 0.2649, 0.7015], ["Fe", "1a", 0.0107, 0.6316, 0.3636], ["Fe", "1a", 0.5161, 0.6381, 0.3548], ["Se", "1a", 0.1538, 0.5516, 0.0332], ["S", "1a", 0.3666, 0.7169, 0.6574], ["S", "1a", 0.6508, 0.3264, 0.2674], ["S", "1a", 0.875, 0.9425, 0.4507]], "relaxed_in": "r²SCAN+rVV10", "before_relaxation": {"source": "a calculated one from the Materials Project", "space_group": "P1", "cell": {"a": 5.452, "b": 6.682, "c": 6.697, "alpha": 116.08, "beta": 101.02, "gamma": 101.89}, "sites": [["K", "1a", 0, 0, 0], ["K", "1a", 0.4999, 0.2734, 0.7108], ["Fe", "1a", 0.004, 0.6356, 0.3691], ["Fe", "1a", 0.5122, 0.6454, 0.3623], ["Se", "1a", 0.1565, 0.5537, 0.0456], ["S", "1a", 0.3531, 0.7248, 0.6546], ["S", "1a", 0.6566, 0.345, 0.2805], ["S", "1a", 0.8596, 0.9363, 0.4542]]}}, "notes_on_the_results": {"notes": ["Through its 1 Se and 3 S, each Fe shares edges with 2 Fe. That count leaves out K.", "The formation energy is relative to bcc K, ferromagnetic bcc Fe, trigonal Se and orthorhombic S₈.", "Its opposed Fe moments are equal, as in an antiferromagnet, and it counts as ferrimagnetic only because no symmetry relates their sites.", "The band gap runs from the top of the valence bands at the zone-boundary point k = (0.5, 0, 0) in the spin of the positive moments to the bottom of the conduction bands at the zone-boundary point k = (0, 0.5, −0.5) in the other. The least direct gap within one spin lies at a point near k = (−0.48, 0.03, 0.03). Here k is in the reciprocal axes of the conventional cell."], "on_the_method": {"known_error": "On compounds with a large volume per atom in our tests, it missed measured formation enthalpies by 0.06 eV per atom and volumes by 1.7% on average. Its competing phases and elements may have used any of our builds. Put on one zero, their energies agreed within 0.13 meV per atom in nine of ten, but about one magnetic run in fifty ended in another state."}}, "run_times": {"relaxation_and_ground_state": ["The learned potential PET-OMat, first guess at the structure, which DFT may not use (8 atoms): 12 s on 4 vCPUs (Intel Xeon).", "r²SCAN+rVV10 single point, 3 runs (8 atoms, 60 k-points, spin-polarised): 35 to 45 s each on 4 vCPUs (Intel Xeon), summing to 1.9 min.", "r²SCAN+rVV10 single point, 34 runs: from 15 s (8 atoms, 252 k-points, light settings) to 79 s (8 atoms, 504 k-points, spin-polarised) on 16 vCPUs (Intel Xeon), summing to 21 min.", "r²SCAN+rVV10 relaxation, 8 runs (spin-polarised): from 20 s (8 atoms, 60 k-points, 6 steps) to 1.7 min (16 atoms, 48 k-points, 10 steps) on 16 vCPUs (Intel Xeon), summing to 8.8 min.", "r²SCAN+rVV10 single point with band energies, 3 runs (8 atoms, 252 k-points, spin-polarised): from 27 s (bands at 15 k-points) to 76 s (bands at 149 k-points) on 16 vCPUs (Intel Xeon), summing to 2.2 min.", "Together these used 8.8 vCPU-hours."]}}